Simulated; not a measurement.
{"formula": "Tl5PaS5", "space_group": "C2/m", "property": "refractive index and optical absorption", "method": {"name": "r²SCAN+rVV10 by independent particles, moved to HSE06's gap, without excitons, local fields, phonons or spin–orbit coupling", "program": "dft", "known_error": "In our tests on 54 crystals with direct gaps over 1.2 eV, it missed the refractive index measured below the gap by 3% on average, while Abbe numbers were about a quarter too high, and absorption near the edge was often only half the measured."}, "notes": ["If p, d or f levels of Tl and Pa form a band edge, spin–orbit coupling mixes them, which can brighten a weak or forbidden transition, though not one that parity forbids, and can shrink the spread between polarisations. r²SCAN+rVV10 misplaces the f levels of Pa, so the transitions from or to them are unreliable.", "The onsets share the error of HSE06's gap. In our three tests on gaps that end in an empty f level, HSE06 without spin–orbit coupling lay 0 to 1.1 eV above the measured optical gap.", "Coordinates of k are in the reciprocal axes of the conventional cell.", "The remaining notes are on the crystal's structure and ground state.", "Few compounds of Pa have been made, so a missing competing phase is likelier than usual.", "The gap in r²SCAN+rVV10 is typically 20 to 30% too narrow, by our tests.", "With spin–orbit coupling a gap in r²SCAN+rVV10 is usually too narrow, so it needn't be nearer the real one than the gap without."], "caution": "Some of these results are doubtful; see the notes after them.", "values": {"refractive_index_at_long_wavelengths": 2.85, "electronic_permittivity": 8.09, "refractive_index_at_589_nm": 3.3, "refractive_index_at_589_nm_by_polarisation": {"at 24° from a": 3.15, "along b": 3.36, "at 49° from c": 3.41}, "birefringence_at_long_wavelengths": 0.14, "birefringence_at_589_nm": 0.261, "abbe_number": null, "onset_of_direct_absorption_at_1_per_μm_eV": 2.23, "onset_above_band_gap_eV": 0.38, "onset_of_direct_absorption_at_10_per_μm_eV": 2.59, "direct_absorption_at_589_nm_per_μm": 0, "efficiency_of_an_ideal_solar_cell_0.5_μm_thick_by_direct_absorption_percent": 14.9}, "structure": {"cell": {"a": 13.668, "b": 5.731, "c": 8.911, "beta": 114.21}, "sites": [["Tl", "2a", 0, 0, 0], ["Tl", "4i", 0.2941, 0, 0.1932], ["Tl", "4i", 0.3552, 0, 0.7083], ["Pa", "2c", 0, 0, 0.5], ["S", "2d", 0, 0.5, 0.5], ["S", "4i", 0.1358, 0, 0.802], ["S", "4i", 0.1587, 0, 0.4073]], "relaxed_in": "r²SCAN+rVV10", "starting_structure": "a calculated one from the Alexandria database"}, "ground_state": {"method": "r²SCAN+rVV10", "program": "dft", "energy_above_hull_meV_per_atom": 21, "magnetic_order": "none"}, "notes_on_the_results": {"notes": ["Every transition is moved up by 0.52 eV, which makes the least direct gap 2.12 eV, as in HSE06. The band gap in HSE06 is 1.85 eV, and without phonons nothing is absorbed between the two.", "The transition across r²SCAN+rVV10's least direct gap, at the zone-boundary point k = (0.5, 0.5, 0), is forbidden or nearly so: its Kane energy 2|p|²/m is under 0.01 eV. The first transition at that point whose mean Kane energy is 1 eV or more lies 1.58 eV higher.", "Some polarisation reaches 1 per μm at 2.21 eV, and at 2.33 eV all of them do, a spread of 0.12 eV. The first polarisation lies along b and the last at 26° from c, 90° apart.", "Up to 9 eV, the mean ε₂, smoothed by 0.1 eV, has a peak of 12 at 4.9 eV.", "The mean index rises by 0.5051 from 656 to 486 nm, for an Abbe number of 4.6, which doesn't count, since the crystal absorbs at or near those wavelengths.", "Sunlight (AM1.5G) offers 18.2 mA/cm² above the band gap of 1.85 eV, of which a film 500 nm thick on a mirror, with no reflection at its front, absorbs 10.5 by direct transitions. With only the radiative loss of a perfect absorber with that gap, a film's efficiency would be 14.9%.", "Spin–orbit coupling, which is left out, narrows the least direct gap by 0.11 eV, and may move the onsets by as much. The absorption at 589 nm could then be much stronger."]}, "run_times": {"this_property": ["HSE06 single point with band energies (11 atoms, 60 k-points, bands at 5 k-points): 3.2 min on 16 vCPUs (Intel Xeon).", "r²SCAN+rVV10 single point with independent-particle optics (11 atoms, 60 k-points, 123 bands, k·p interpolation between the k-points): 99 s on 4 vCPUs (Intel Xeon).", "r²SCAN+rVV10 single point with independent-particle optics (11 atoms, 60 k-points, 1 k-point for the optics, 33 empty bands): 56 s on 4 vCPUs (Intel Xeon).", "Together these used 62 vCPU-minutes."]}}